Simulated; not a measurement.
{"formula": "Nb4InC2N", "space_group": "P-6m2", "property": "electric field gradients and quadrupole couplings", "method": {"name": "r²SCAN", "program": "dft", "known_error": "In our tests on 74 crystals, 83 quadrupole couplings of various elements lay typically 10% from the measured ones, and within 25% four times in five, though small ones can be far off."}, "notes": ["The gradients are for atoms at rest. Vzz is the tensor's principal value of largest size. A coupling is the size of eQVzz/h, for the isotope's tabulated quadrupole moment Q (Stone, IAEA, INDC(NDS)-0833, 2021). A site's number counts its element's sites in the structure's order.", "Spin–orbit coupling is left out, which can move the gradients at and beside In. In our tests it moved some heavy elements' by next to nothing, and Bi's in Bi₂Se₃ by over half.", "At Nb1, Nb2, C and N, a coarser mesh of k-points may change the gradient by up to a quarter, or by 0.04 × 10²¹ V/m² where it is small."], "values": {"sites": {"Nb1": {"Vzz_1e21_V_per_m2": -2.77, "asymmetry": 0.0, "isotope": "93Nb", "quadrupole_coupling_size_MHz": 21.4, "highest_NQR_line_MHz": 3.57}, "Nb2": {"Vzz_1e21_V_per_m2": 4.52, "asymmetry": 0.0, "isotope": "93Nb", "quadrupole_coupling_size_MHz": 34.9, "highest_NQR_line_MHz": 5.82}, "In": {"Vzz_1e21_V_per_m2": -23.5, "asymmetry": 0.0, "Vzz_axis": "along c", "isotope": "115In", "quadrupole_coupling_size_MHz": 438, "highest_NQR_line_MHz": 73.1}, "C": {"Vzz_1e21_V_per_m2": 0.34, "asymmetry": 0.0}, "N": {"Vzz_1e21_V_per_m2": -0.29, "asymmetry": 0.0, "isotope": "14N", "quadrupole_coupling_size_MHz": 0.144, "highest_NQR_line_MHz": 0.108}}}, "structure": {"cell": {"a": 3.161, "c": 12.515}, "sites": [["Nb", "2g", 0, 0, 0.386], ["Nb", "2h", "1/3", "2/3", 0.1969], ["In", "1a", 0, 0, 0], ["C", "2i", "2/3", "1/3", 0.2879], ["N", "1d", "1/3", "2/3", 0.5]], "relaxed_in": "r²SCAN", "starting_structure": "a calculated one from the Open Quantum Materials Database"}, "ground_state": {"method": "r²SCAN", "program": "dft", "energy_above_hull_meV_per_atom": 40, "magnetic_order": "none"}, "notes_on_the_results": {"notes": ["By Löwdin's projections, In's p orbital along the axis of Vzz holds 0.99 electrons, and the two across it 0.62 each on average. These counts move charge from anions to cations, so they compare only between sites with like neighbours, and to about 0.03 electron. In our tests such counts followed large changes of a gradient, but not always those of about 10%."]}, "run_times": {"this_property": ["r²SCAN single point with electric field gradients (8 atoms, 4,732 k-points): 13 s on 16 vCPUs (AMD EPYC).", "r²SCAN single point with electric field gradients (8 atoms, 2,000 k-points): 19 s on 4 vCPUs (AMD EPYC).", "r²SCAN single point (8 atoms, 1,024 k-points): 36 s on 4 vCPUs (Intel Xeon).", "Together these used 7.1 vCPU-minutes."]}}